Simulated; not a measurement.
{"formula": "K3AlBi2", "space_group": "Ibam", "property": "orbital make-up of the electronic states", "method": {"name": "r²SCAN+rVV10, with Löwdin's projections of the states", "program": "our DFT code", "known_error": "In our tests on 61 crystals, our DFT code and VASP agreed within 0.05 eV on a centre and 1 point on a share nine times in ten, but another choice of orbitals often changes a share by 10 to 60% of itself, and typically moves a centre by 0.1 eV, or by 0.3 for an early metal's d and 0.7 for a metal's p."}, "notes": ["Our DFT code projects the states on free atoms' orbitals, made orthogonal by Löwdin's method, and our own script averages over energy, so counts and shares are approximate.", "A shell's centre is the mean energy of the middle 80% of its filled states, over all its element's atoms, and its marks are the means around their 10% and 90% points. Its count includes its share of the bonds, so a formally empty shell has one too.", "Energies are from the valence-band top, and states are counted down to −17 eV. A shell may have gaps between its marks, so its centre is a mean and needn't be a level. Weight in a distant band can pull a mark far out, and the centre too.", "The shares of the highest filled and the lowest empty state are means over any states that are degenerate with them. Those within 0.3 eV can differ, since a flatter band nearby can outweigh that state.", "These states are calculated without spin–orbit coupling, which would split Bi 6p, and could mix or swap the make-up of the band edges.", "The remaining notes are on the crystal's structure and ground state.", "The ground state's two gaps alone don't show whether spin–orbit coupling has inverted the bands.", "Without spin–orbit coupling, the gap in r²SCAN+rVV10 of a compound of Pb, Bi or Po can be far wider than the real one, as it is in PbTe and Bi₂Te₃.", "With spin–orbit coupling a gap in r²SCAN+rVV10 is usually too narrow, unless the bands are inverted, so it needn't be nearer the real one than the gap without."], "caution": "Some of these results are doubtful; see the notes after them.", "structure": {"cell": {"a": 8.586, "b": 15.012, "c": 7.276}, "sites": [["K", "4a", 0, 0, 0.25], ["K", "8j", 0.1935, 0.3246, 0], ["Al", "4b", 0.5, 0, 0.25], ["Bi", "8j", 0.1892, 0.5954, 0]], "relaxed_in": "r²SCAN+rVV10", "starting_structure": "a calculated one, made by putting other elements into a structure from the Materials Project or the Crystallography Open Database and relaxing it with the learned potential PET-OMat"}, "values": {"filled_shells": {"K 3p": {"electrons_per_atom": 6.0, "centre_eV": -14.9, "lower_mark_eV": -15.0, "upper_mark_eV": -14.8}, "Al 3p": {"electrons_per_atom": 1.9, "centre_eV": null, "lower_mark_eV": null, "upper_mark_eV": -0.9}, "Bi 6s": {"electrons_per_atom": 1.7, "centre_eV": -10.02, "lower_mark_eV": -10.6, "upper_mark_eV": -7.4}, "Bi 6p": {"electrons_per_atom": 4.2, "centre_eV": -1.22, "lower_mark_eV": -3.7, "upper_mark_eV": -0.2}}, "shares_within_0.3_eV_of_the_valence_band_top_percent": {"Bi 6p": 91, "Al 3p": 1, "the rest": 7}, "shares_within_0.3_eV_of_the_conduction_band_bottom_percent": {"Bi 6s": 21, "Bi 6p": 15, "the rest": 64}, "shares_of_the_highest_filled_state_percent": {"Bi 6p": 96, "the rest": 4}, "shares_of_the_lowest_empty_state_percent": {"Bi 6s": 24, "Bi 6p": 3, "the rest": 73}}, "ground_state": {"method": "r²SCAN+rVV10", "program": "our DFT code", "energy_above_hull_meV_per_atom": 0, "magnetic_order": "none"}, "notes_on_the_results": {"notes": ["Part of Al 3p lies far down, among the s bands, which pull its lower mark down to −10.0 eV, and can pull its centre too, which comes out at −3.34 eV, so neither is given as a value.", "The highest energy at which K 3p holds most of the states is −14.81 eV, and the next band begins 4.05 eV above that.", "The rest of the states lies in shells that aren't named, such as most elements' outer s, or in no orbital, as between the atoms. At the conduction-band bottom it is so large that the named shells are a poor description. Most metals' empty p shells aren't projected on, so their neighbours' counts and shares take in part of that weight."]}, "run_times": {"this_property": ["Our DFT code, r²SCAN+rVV10 single point with density of states (12 atoms, 5×5×5 k-mesh, 9×9×9 k-mesh for the density of states): 62 s on 16 vCPUs (Intel Xeon)."]}}